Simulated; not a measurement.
{"formula": "CaEuAu2Ge2", "space_group": "Imm2", "property": "Mössbauer parameters", "of": {"nucleus": "197Au"}, "method": {"name": "r²SCAN", "program": "dft", "known_error": "Those of linear gold(I) were 11 to 38% too small, and those of square-planar gold(III) up to 1.9 mm/s off, most of all where the measured one is near zero. These runs use the DFT code's usual PAW data, as the ground state did."}, "notes": ["The hyperfine field rests on the calculated magnetic order, leaves out its orbital and dipolar parts, which can be as large, and isn't given as a value. It has hardly been tested at this nucleus, and may be several times off.", "Spin–orbit coupling is left out, which can move the gradients at and beside Eu and Au. In our tests it moved some heavy elements' by next to nothing, and Bi's in Bi₂Se₃ by over half.", "The gradients are those of the magnetic state, whose order, uneven filling of the orbitals or slight distortion can give a site a gradient or an asymmetry that the structure's symmetry forbids.", "The line was fitted to shifts from −1.47 to +2.45 mm/s, so one outside that range may be further off.", "The remaining notes are on the crystal's structure and ground state.", "r²SCAN puts Eu's filled 4f levels too high, which narrows the gap of a compound of divalent Eu or closes it, and its volume can be 5% too small.", "r²SCAN can choose the wrong magnetic order in a metal."], "values": {"sites": {"Au": {"isomer_shift_mm_per_s": null, "quadrupole_splitting_mm_per_s": 4.39, "Vzz_1e21_V_per_m2": 41.4, "asymmetry": 0.07, "Vzz_axis": "at 90° to its shortest bond (to Ge)", "contact_hyperfine_field_T": null}}}, "structure": {"cell": {"a": 4.556, "b": 7.245, "c": 7.874}, "sites": [["Ca", "2a", 0, 0, 0], ["Eu", "2b", 0, 0.5, 0.0671], ["Au", "4d", 0, 0.2243, 0.3688], ["Ge", "4d", 0, 0.311, 0.6986]], "relaxed_in": "r²SCAN", "starting_structure": "a calculated one, made by putting other elements into a structure from the Materials Project or the Crystallography Open Database and relaxing it with the learned potential PET-OMat"}, "ground_state": {"method": "r²SCAN", "program": "dft", "energy_above_hull_meV_per_atom": 7, "magnetic_order": "ferromagnetic"}, "notes_on_the_results": {"notes": ["The parameters are for atoms at rest. Velocities are for the γ ray of 77.3 keV. The splitting has the sign of eQVzz, for the ground level's tabulated quadrupole moment Q of +547 mb (Stone, IAEA, INDC(NDS)-0833, 2021).", "At Au the isomer shift comes out as +4.15 mm/s.", "At Au the calculation gives a contact hyperfine field of −16.1 T, counted as positive along the crystal's net spin moment.", "By Löwdin's projections in the DFT code, Au's d orbitals hold 9.60 electrons, and dxy + dx²−y² − (dxz + dyz)/2 − dz² is −0.05, with z along the axis of Vzz. These counts move charge from anions to cations, so they compare only between sites with like neighbours, and to about 0.03 electron. A positive imbalance makes Vzz more positive, but uneven p orbitals, which aren't counted, often outweigh it.", "The isomer shift is against a source in Pt, from the density at the nucleus by a straight line that is fitted to the measured shifts of 12 sites. It misses those by nearly a fifth of their range, so the shift isn't given as a value."]}, "run_times": {"this_property": ["r²SCAN single point with electric field gradients (6 atoms, 3,456 k-points, spin-polarised): 3.0 min on 16 vCPUs (Intel Xeon).", "r²SCAN single point with electric field gradients on a coarser k-mesh as a check (6 atoms, 1,440 k-points, spin-polarised): 2.4 min on 4 vCPUs (Intel Xeon).", "r²SCAN single point (6 atoms, 1,024 k-points, spin-polarised): 42 s on 16 vCPUs (AMD EPYC).", "Together these used 69 vCPU-minutes."]}}